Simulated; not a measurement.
{"material": "amorphous Zn₆₅Sn₃₅ oxide", "nominal_atomic_percent": {"O": 57.45, "Sn": 14.89, "Zn": 27.66}, "how_its_cells_were_made": "The learned potential PET-MAD-S 1.6 cooled 6 melts of about 101 atoms (starting temperature 3300 to 3800 K) at 72 to 230 K/ps, with its pressure corrected to DFT's, to 45% of their starting temperature, and then to 300 K in a few ps. VASP, in r²SCAN+rVV10 without spin, then relaxed each glass's atoms and volume at 0 K. Springs kept the hot anions from pairing. So fast a quench leaves more disorder than a real glass has, and the composition may really crystallise or unmix.", "cell": "Number 2 of 6. One cell's values scatter about the glass's.", "atoms_in_the_cell": {"O": 58, "Sn": 15, "Zn": 28}, "structure": {"method": "A learned potential's quench, last relaxed in r²SCAN+rVV10 by our DFT code.", "cubic_cell_side_angstrom": 10.961, "positions_angstrom": {"O": [[2.73, 9.04, 3.27], [9.3, 8.39, 2.23], [5.62, 1.09, 8.55], [0.59, 7.02, 1.3], [5.21, 6.31, 3.68], [5.88, 8.26, 1.81], [2.04, 4.06, 2.32], [2.66, 0.11, 5.87], [7.21, 3.17, 3.63], [0.38, 2.32, 8.52], [10.74, 6.78, 6.83], [5.42, 4.41, 8.21], [2.47, 1.34, 0.76], [10.72, 2.33, 0.23], [8.05, 2.32, 0.97], [9.55, 5.21, 0.85], [4.28, 4.36, 5.29], [2.09, 6.32, 4.31], [1.94, 8.44, 6.58], [5.07, 2.93, 0.14], [7.14, 10.52, 6.76], [7.1, 4.31, 5.87], [6.12, 7.0, 6.72], [0.17, 10.48, 7.29], [5.76, 6.72, 10.55], [1.12, 9.89, 0.59], [6.85, 4.92, 1.25], [2.54, 10.71, 8.64], [9.17, 8.78, 7.3], [4.68, 9.57, 7.16], [5.37, 1.28, 5.32], [9.28, 5.9, 4.08], [7.72, 10.41, 3.2], [0.66, 0.07, 3.44], [3.52, 6.41, 1.8], [1.57, 7.87, 9.15], [9.96, 8.19, 9.84], [8.8, 0.53, 8.68], [9.56, 4.06, 6.57], [6.52, 8.63, 8.92], [0.12, 5.21, 9.29], [10.82, 8.82, 4.68], [3.96, 9.26, 10.3], [4.52, 3.54, 2.65], [7.1, 10.26, 10.88], [3.3, 2.14, 7.54], [0.95, 2.25, 5.88], [7.94, 6.0, 8.81], [2.01, 4.92, 7.28], [2.44, 4.42, 10.56], [10.03, 3.1, 3.46], [3.85, 6.86, 8.4], [5.32, 9.36, 4.44], [9.7, 10.93, 1.51], [7.91, 3.3, 9.37], [5.91, 1.07, 2.12], [9.47, 0.48, 5.05], [7.88, 8.24, 4.87]], "Sn": [[8.74, 4.08, 4.64], [6.33, 3.09, 1.8], [9.74, 10.06, 3.49], [0.15, 8.49, 7.91], [6.35, 8.86, 6.05], [5.79, 6.36, 8.6], [3.43, 5.13, 3.54], [3.24, 8.78, 8.34], [1.72, 9.66, 4.83], [1.54, 1.07, 7.39], [7.7, 0.41, 1.43], [3.28, 3.1, 1.01], [9.13, 10.78, 6.87], [5.77, 8.72, 10.83], [4.5, 0.63, 6.96]], "Zn": [[8.31, 8.01, 8.92], [10.57, 6.46, 10.63], [2.67, 10.74, 10.61], [4.38, 8.06, 3.3], [1.78, 8.48, 1.74], [0.5, 3.73, 6.98], [0.06, 1.72, 4.35], [5.69, 3.07, 4.86], [5.82, 2.81, 9.36], [3.71, 3.99, 7.12], [1.66, 6.41, 6.08], [1.87, 5.64, 1.12], [7.37, 8.38, 3.01], [9.54, 7.38, 5.36], [2.14, 5.85, 9.01], [0.62, 0.79, 1.27], [5.44, 6.16, 1.5], [6.97, 10.77, 8.88], [5.83, 0.16, 3.83], [5.85, 5.72, 5.34], [9.89, 6.48, 2.37], [7.98, 4.87, 10.64], [10.23, 9.2, 0.53], [9.49, 2.05, 9.62], [9.75, 3.36, 1.56], [7.63, 3.97, 7.63], [0.82, 3.47, 10.03], [9.73, 5.53, 7.93]]}}, "density": {"method": "The volume that VASP's r²SCAN+rVV10 gave after the learned potential's quench.", "known_error": "It was 4% from the measured density (root mean square) in 45 oxide glasses and dense films.", "g_per_cm3": 5.72}, "thermal_conductivity": {"method": "Calculated by the harmonic theory of Allen and Feldman, in r²SCAN+rVV10 without spin, by our plane-wave PAW DFT code. That relaxed the cell's atoms again at its volume, to 0.003 eV/Å, and found its force constants by perturbation theory, at 500 eV and Γ. They were interpolated to 4×4×4 wavevectors, with the long-ranged forces of the Born charges. A mode's diffusivity sums its couplings to the others by the heat flux, and we gave that sum's delta function a Gaussian's standard deviation of 0.95 meV, which is four spacings of the lower half of the modes. The modes have Bose–Einstein statistics, and the structure is frozen at every temperature. Anharmonicity, the long free paths of sound waves, any electrons' heat and a film's interfaces are left out.", "known_error": "It usually reads low, and it failed its check on films. For about 55 bulk oxide glasses at room temperature, it gave a median 0.8 of the measured value, and 0.65 to 1.1 for eight in ten. About a quarter of those were measured as diffusivities, which we multiplied by our own heat capacities. For 19 oxide and nitride films the median was 0.8 too, but that range was 0.5 to 1.6, and it predicted the changes between one laboratory's films no better than assuming none. In–Zn and In–Ga–Zn oxides read 0.45 to 0.75, and no oxide of Hf or Zr could be checked. Other temperatures are nearly unchecked, and the cold values can be much lower still, as Si₃N₄'s was at 100 K.", "at_300_k_w_per_m_k": 0.725, "along_x_y_and_z_at_300_k_w_per_m_k": [0.727, 0.712, 0.736], "by_temperature_w_per_m_k": {"100 K": 0.43, "150 K": 0.55, "200 K": 0.631, "250 K": 0.686, "300 K": 0.725, "400 K": 0.772, "500 K": 0.798, "600 K": 0.813}}, "dielectric_response": {"method": "Perturbation theory in r²SCAN+rVV10 by our DFT code, on a shifted 2×2×2 mesh, with the ions' part from the harmonic modes at Γ. One soft mode can dominate that part in a cell.", "known_error": "These weren't themselves checked against measurements. In 356 oxide cells both constants were a median 2% above those of a method in VASP, whose static constant erred by about 25% against measured oxides. That one was 1.6 to 1.8 times too high for five of nine films with much La or Zr, and only 0.4 to 0.6 of the four highest measured constants, those of Nb₂O₅, SrTa₂O₆, LaLuO₃ and a bismuth borate.", "electronic_dielectric_constant": 4.1, "static_dielectric_constant": 13.1, "mean_born_charges_e": {"O": -2.02, "Sn": 3.84, "Zn": 2.13}}, "notes_on_the_results": {"remarks": ["1 of the 6 melts showed Bragg peaks at first, and ended amorphous only when cooled again, faster."]}, "run_times": ["r²SCAN+rVV10 relaxation, perturbation theory with a field and Allen–Feldman sums in our DFT code (101 atoms): 653 s on 16 vCPUs (AMD EPYC)."]}